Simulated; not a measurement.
{"formula": "Rb2Na2CeSe4", "space_group": "C2/m", "property": "point defect", "of": {"defect": "Ce vacancy"}, "method": {"name": "r²SCAN+rVV10 supercell at one k-point, searched from several starting structures in PBEsol, corrected for its size, and set against HSE06's band edges", "program": "VASP 6.6.1, with our DFT code for the band edges and the permittivity, and pydefect 0.10.1 for the correction"}, "notes": ["Charges from +4 to −4 were calculated, in a supercell of 54 atoms whose images lie 11.3 Å apart. There, at one mean-value k-point, away from Γ, VASP relaxed 53 defect structures with PBEsol, and then, with r²SCAN+rVV10, the best at each charge that the defect held. A relaxation stops, often at its first step in the second functional, once it is predicted to gain under 4 meV more in the first or 8 meV in the second, and that gain is counted. One that runs out of steps may have up to 50 meV left. The size correction (after Kumagai and Oba) uses a static permittivity of 8.2 to 16.1 by axis.", "The remaining notes are on the crystal's structure and ground state.", "r²SCAN leaves the 4f electron of trivalent Ce at the Fermi level, which can make an insulator a metal. A partly filled 4f shell has several states in r²SCAN, and a calculation can end in one that is up to 0.1 eV per atom above the lowest."], "caution": "Some of these results are doubtful; see the notes after them.", "structure": {"cell": {"a": 16.296, "b": 4.45, "c": 8.064, "beta": 111.22}, "sites": [["Rb", "4i", 0.1366, 0, 0.5588], ["Na", "4i", 0.3199, 0, 0.0228], ["Ce", "2a", 0, 0, 0], ["Se", "4i", 0.1884, 0, 0.1834], ["Se", "4i", 0.4954, 0, 0.2337]], "relaxed_in": "r²SCAN+rVV10", "starting_structure": "a calculated one from the Alexandria database"}, "values": {"stable_charges": null, "transition_levels": null, "formation_energy_with_fermi_level_at_valence_band_top_eV": null, "formation_energy_with_fermi_level_in_mid_gap_eV": null}, "ground_state": {"method": "r²SCAN+rVV10", "program": "our DFT code", "energy_above_hull_meV_per_atom": 55, "magnetic_order": "none"}, "notes_on_the_results": {"notes": ["The band edges are HSE06's, by our DFT code, 1.7 eV apart. Aligned by the mean electrostatic potential, HSE06's valence-band top lies 0.26 eV below r²SCAN+rVV10's, and its conduction-band bottom 0.45 eV above r²SCAN+rVV10's, whose gap is 1.01 eV with the supercell's settings. Unless it is said below, a deep level stays put while those edges move, so its depth changes by that edge's shift.", "The defect's levels aren't settled, since at a charge of +4, +3, +2, 0, −1, −2, −3 and −4 a run didn't finish or didn't settle.", "The study goes on without counting those runs of the defect, so none of the numbers below is settled. That leaves no calculated state at a charge of −1, −3 and −4, though one there may be stable. It may lie far lower, so any formation energy below may be far too high, and any charge beyond those that were calculated is a guess. As the Fermi level rises through the gap, the defect's charge goes from +2 to 0, then −2. (+2/0) lies 0.59 eV above the valence-band top and 1.14 eV below the conduction-band bottom. It takes more than one electron at once (negative U), and there the charge +1 lies 0.24 eV higher. (0/−2) isn't settled: at a charge of −1, a state that holds its hole may be missing. Whatever that state's energy, the charges 0 and −2 cross 1.36 eV above the valence-band top and 0.36 eV below the conduction-band bottom. The charge of 0 may not be stable at all, since the state at a charge of −1 may lie lower.", "At a charge of −2, its 6 nearest Se (at first 2.89 to 2.93 Å away) move by up to 0.8 Å outwards and 0.6 Å inwards, and two Se have formed a bond of 2.39 Å. At a charge of 0, one Se atom nearby moves 2.5 Å, into the empty site, and then has 2 Se at 2.49 Å. At a charge of +2, one Se atom nearby moves 3.4 Å, into the empty site, and then has 5 Se at 2.38 to 2.76 Å.", "Formation energy, not settled: 2.29 eV with the Fermi level in mid-gap (1.11 eV at the valence-band top and 1.56 eV at the conduction-band bottom), under the conditions of growth that favour the defect most, with a chemical potential, counted from the element at 0 K, of −5.53 eV for Ce, in equilibrium with solid Na₂Se from the Materials Project, solid RbNaSe (structure by analogy), solid Rb₃NaCe₂Se₆ from Alexandria and solid Rb₂Se₂ (structure by analogy). Under the conditions that favour it least, it costs 0.29 eV more. These energies put the crystal 55 meV per atom above its competing phases of other formulas, so it is taken as level with them, which narrows the chemical potentials' range or fixes them.", "At a charge of +2 the defect can capture an electron from the conduction-band bottom, which frees 0.90 eV. Its luminescence isn't settled, since its levels aren't, so these numbers are only for information. The atoms then move, by 18.6 amu^½ Å in mass-weighted distance, and give 0.15 eV to phonons, so the emission peaks at 0.75 eV. Of that relaxation, 0.14 eV is the correction for the cell's size, mostly for the ions' polarisation beyond it. The motion and its forces are only those within the cell. They relax too little within the cell for the phonons' energy to be told from noise, but by a classical estimate the band is 0.21 eV wide at half its height at 300 K. The two states' parabolas cross 0.92 eV up, which is the classical barrier to capture without light. Any error in HSE06's gap passes into these energies. This capture is at the level (+2/+1), 0.83 eV above the valence-band top and 0.90 eV below the conduction-band bottom. That isn't among the levels above, since the state at a charge of +1 misses being stable by 0.24 eV where it comes nearest. In that state, with one unpaired electron and 36% of the atoms' spin on one Se, one Se atom nearby moves 2.7 Å, into the empty site, and then has 2 Se at 2.47 Å.", "At a charge of +4, +3, +2, +1, 0, −1, −2, −3 and −4 at least one starting structure didn't settle, or rearranged the whole cell, and is left out. At a charge of −2 or above, the vacancy's holes can bond the anions around it in many ways. So further starting structures brought those anions together, or moved one towards the empty site. The most promising new structures, if any, were also relaxed in r²SCAN+rVV10, and count where it finds them clearly lower. A still lower one isn't ruled out. Much of the conduction-band bottom lies on Ce, whose 4f levels r²SCAN+rVV10 misplaces, so the defect's levels are less sure than usual. Not every starting structure settled in the search for a distortion that traps a hole at a charge of −2, so a lower state at a charge of −1 may have been missed.", "These further numbers aren't settled. At a charge of −1 the search for a trapped hole found one that is bound by 1.11 eV, but its level reached the gap's other edge, where this method can't follow it. The distortion that traps the hole costs 0.36 eV, so that its light would peak at 0.25 eV. With a calculated band mass of 3.2 free-electron masses, a hydrogen-like model would bind the hole at a charge of −1 by roughly 1.3 eV, though it doesn't hold for so tight an orbit.", "At a charge of +2 it has in effect become Se on Ce's site beside a vacancy of Se. No barrier to that change was calculated, so a plain vacancy may persist, with other levels. Only the nearest neighbours are listed, so longer bonds may be left out.", "The remaining notes are on the crystal's structure and ground state.", "At its size, the gap in r²SCAN+rVV10 is typically 20 to 40% too narrow, by our tests, and can be under half the real one.", "Its Ce comes out tetravalent, with no moment, which is doubtful in a compound without N, O, F or Cl: in our tests Ce was trivalent in all 30 such compounds that had a gap and a measured structure, though most of their formulas ask for that. So the real crystal, if it exists, may have moments on Ce, and then a narrower gap or none, whatever the method's usual error."], "on_the_method": {"known_error": "This sort of defect wasn't checked systematically, but donors' levels deeper than 0.1 eV were 0.4 eV from measured ones on average, and anion vacancies' 0.6 eV; formation energies were 0.5 eV off for Schottky and Frenkel pairs, nearly all in halides, and a like calculation of neutral oxygen vacancies was 0.8 eV off."}}, "run_times": {"this_property": ["Our DFT code, r²SCAN single point, 2 runs (9 atoms): 9 s (36 k-points) and 19 s (144 k-points) on 4 vCPUs (Intel Xeon).", "Our DFT code, r²SCAN single point with band energies, 3 runs (9 atoms): from 13 s (80 k-points, bands at 4 k-points) to 22 s (36 k-points, bands at 85 k-points) on 4 vCPUs (Intel Xeon), summing to 51 s.", "Our DFT code, HSE06 single point with band energies (9 atoms, 72 k-points, bands at 1 k-point): 2.7 min on 16 vCPUs (Intel Xeon).", "Our DFT code, r²SCAN DFPT Γ-point phonons, permittivity and Born charges with their ground state (9 atoms, 80 k-points, 80-point k-mesh for the field's response in a reduced basis, 480-point k-mesh for the sum of the electric susceptibility): 11 min on 16 vCPUs (Intel Xeon).", "pydefect, finite-size charge corrections, 45 runs: 1 to 4 s each on 4 vCPUs, summing to 1.7 min.", "Its runs, timed or not, include those on the perfect crystal, and any on an element, but not those behind its hull of competing phases."]}}